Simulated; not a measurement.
{"formula": "Sc2Ti4In3C3", "space_group": "C2/c", "property": "electric field gradients and quadrupole couplings", "method": {"name": "r²SCAN", "program": "dft", "known_error": "In our tests on 74 crystals, 83 quadrupole couplings of various elements lay typically 10% from the measured ones, and within 25% four times in five, though small ones can be far off."}, "notes": ["The gradients are for atoms at rest. Vzz is the tensor's principal value of largest size. A coupling is the size of eQVzz/h, for the isotope's tabulated quadrupole moment Q (Stone, IAEA, INDC(NDS)-0833, 2021). A site's number counts its element's sites in the structure's order.", "Spin–orbit coupling is left out, which can move the gradients at and beside In. In our tests it moved some heavy elements' by next to nothing, and Bi's in Bi₂Se₃ by over half."], "caution": "Some of these results are doubtful; see the notes after them.", "structure": {"cell": {"a": 9.622, "b": 5.558, "c": 14.732, "beta": 102.72}, "sites": [["Sc", "8f", 0.0499, 0.0805, 0.9097], ["Ti", "8f", 0.1086, 0.4104, 0.075], ["Ti", "8f", 0.2277, 0.42, 0.425], ["In", "4e", 0, 0.5326, 0.25], ["In", "8f", 0.1923, 0.1084, 0.2513], ["C", "4c", 0.25, 0.25, 0], ["C", "8f", 0.0871, 0.2611, 0.5]], "relaxed_in": "r²SCAN", "starting_structure": "a calculated one from the Open Quantum Materials Database"}, "values": {"sites": {"Sc": {"Vzz_1e21_V_per_m2": 2.07, "asymmetry": 0.29, "isotope": "45Sc", "quadrupole_coupling_size_MHz": 11.0, "highest_NQR_line_MHz": 2.34}, "Ti1": {"Vzz_1e21_V_per_m2": 2.62, "asymmetry": 0.28, "isotope": "49Ti", "quadrupole_coupling_size_MHz": 15.7, "highest_NQR_line_MHz": 3.33}, "Ti2": {"Vzz_1e21_V_per_m2": 2.63, "asymmetry": 0.29, "isotope": "49Ti", "quadrupole_coupling_size_MHz": 15.7, "highest_NQR_line_MHz": 3.34}, "In1": {"Vzz_1e21_V_per_m2": -24.6, "asymmetry": 0.38, "Vzz_axis": "at 90° to its shortest bond (to In)", "isotope": "115In", "quadrupole_coupling_size_MHz": 459, "highest_NQR_line_MHz": 75.6}, "In2": {"Vzz_1e21_V_per_m2": -25.0, "asymmetry": 0.38, "Vzz_axis": "at 89° to its shortest bond (to In)", "isotope": "115In", "quadrupole_coupling_size_MHz": 466, "highest_NQR_line_MHz": 76.7}, "C1": {"Vzz_1e21_V_per_m2": 0.7, "asymmetry": 0.32}, "C2": {"Vzz_1e21_V_per_m2": 0.39, "asymmetry": 0.98}}}, "ground_state": {"method": "r²SCAN", "program": "dft", "energy_above_hull_meV_per_atom": 56, "magnetic_order": "none"}, "notes_on_the_results": {"notes": ["By Löwdin's projections, In1's p orbital along the axis of Vzz holds 1.11 electrons, and the two across it 0.67 each on average; In2's p orbital along the axis of Vzz holds 1.11 electrons, and the two across it 0.67 each on average. These counts move charge from anions to cations, so they compare only between sites with like neighbours, and to about 0.03 electron. In our tests such counts followed large changes of a gradient, but not always those of about 10%.", "At Sc, Ti1, Ti2, C1 and C2, a coarser mesh of k-points may change the gradient by up to a quarter, or by 0.04 × 10²¹ V/m² where it is small.", "Where the asymmetry is near 1, Vzz's sign and axis say little."]}, "run_times": {"this_property": ["r²SCAN single point with electric field gradients, 2 runs (24 atoms): 26 s (243 k-points) and 52 s (576 k-points) on 16 vCPUs (Intel Xeon).", "r²SCAN single point (24 atoms, 243 k-points): 83 s on 16 vCPUs (Intel Xeon).", "Together these used 43 vCPU-minutes."]}}